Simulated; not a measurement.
{"formula": "Li2BrCl", "space_group": "P-4m2", "property": "spin–orbit splittings at the band edges", "method": {"name": "r²SCAN with spin–orbit coupling", "program": "dft", "known_error": "In our tests on 11 semiconductors with no atom heavier than tellurium, r²SCAN's split-off energies were typically 5% under the measured ones (in Carrier and Wei, arXiv:cond-mat/0403409), while its gaps are usually too narrow, and its spin splittings have had only one test against measurement (Sakano et al., arXiv:1205.3005)."}, "notes": ["The bands, and so the gap, were made self-consistent with spin–orbit coupling, with no atom moved.", "The remaining notes are on the crystal's structure and ground state.", "The gap of a halide in r²SCAN is typically 25 to 35% too narrow, by our tests."], "structure": {"cell": {"a": 4.012, "c": 5.626}, "sites": [["Li", "2g", 0, 0.5, 0.269], ["Br", "1a", 0, 0, 0], ["Cl", "1c", 0.5, 0.5, 0.5]], "relaxed_in": "r²SCAN", "starting_structure": "a calculated one from the Open Quantum Materials Database"}, "values": {"r²SCAN_gap_without_the_coupling_eV": 5.86, "r²SCAN_gap_with_the_coupling_eV": 5.72, "valence_top_at": "Γ", "conduction_bottom_at": "Γ", "valence_split_off_energy_eV": 0.41, "valence_spin_splitting_meV": 0, "valence_spin_splitting_coefficient_α_eV_Å": "under 0.05", "conduction_spin_splitting_meV": 0, "conduction_spin_splitting_coefficient_α_eV_Å": "under 0.05"}, "ground_state": {"method": "r²SCAN", "program": "dft", "energy_above_hull_meV_per_atom": 10, "magnetic_order": "none"}, "notes_on_the_results": {"notes": ["Without the coupling, the valence edge at Γ has three levels within 190 meV. With it, the second pair of levels there lies 132 meV lower than the first, and the third 506 meV lower. That fits one threefold level which the crystal field has split, with a split-off energy of 408 meV, though the levels' orbitals weren't examined.", "Without the coupling, the conduction edge isn't a threefold level that lies clear of the other bands, so it gets no split-off energy.", "Spins at the valence edge: the band's two branches lie within 1 meV of each other. Near Γ they have no splitting that is linear in k, or one with a coefficient under 0.05 eV Å.", "Spins at the conduction edge: the band's two branches lie within 1 meV of each other. Near Γ they have no splitting that is linear in k, or one with a coefficient under 0.05 eV Å."]}, "run_times": {"this_property": ["r²SCAN+SOC single point with band energies (4 atoms, 96 k-points, with a search for the band edges over many further k-points): 9 s on 16 vCPUs (Intel Xeon)."]}}